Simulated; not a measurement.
{"material": "amorphous Zn₇₅Si₂₅ oxide", "nominal_atomic_percent": {"O": 55.56, "Si": 11.11, "Zn": 33.33}, "how_its_cells_were_made": "The learned potential PET-MAD-S 1.6 cooled 6 melts of about 99 atoms (starting temperature 3300 to 3900 K) at 72 to 260 K/ps, with its pressure corrected to DFT's, to 45% of their starting temperature, and then to 300 K in a few ps. VASP, in r²SCAN+rVV10 without spin, then relaxed each glass's atoms and volume at 0 K. Springs kept the hot anions from pairing. So fast a quench leaves more disorder than a real glass has, and the composition may really crystallise or unmix.", "cell": "Number 1 of 6. One cell's values scatter about the glass's.", "atoms_in_the_cell": {"O": 55, "Si": 11, "Zn": 33}, "structure": {"method": "A learned potential's quench, last relaxed in r²SCAN+rVV10 by our DFT code.", "cubic_cell_side_angstrom": 10.69, "positions_angstrom": {"O": [[10.55, 4.02, 10.39], [0.9, 7.78, 6.67], [2.16, 4.58, 1.83], [6.58, 7.04, 7.81], [10.01, 10.0, 5.02], [2.97, 3.12, 9.38], [2.52, 8.94, 4.35], [7.31, 2.65, 6.41], [3.28, 7.63, 1.89], [4.38, 5.85, 10.29], [2.04, 2.85, 5.2], [4.33, 10.32, 2.16], [0.11, 7.51, 3.45], [7.26, 3.35, 3.82], [0.85, 1.81, 2.21], [9.15, 9.16, 2.09], [5.9, 4.04, 8.25], [0.31, 1.13, 10.32], [9.44, 0.47, 7.44], [3.65, 6.03, 7.51], [5.84, 10.43, 8.15], [4.83, 2.19, 6.61], [5.1, 1.74, 10.5], [4.11, 2.9, 3.36], [6.63, 9.39, 3.28], [1.29, 9.96, 1.24], [6.22, 1.23, 2.58], [1.78, 6.86, 10.02], [2.05, 5.74, 4.57], [0.05, 9.02, 9.07], [8.29, 1.86, 9.43], [9.37, 5.58, 5.66], [4.98, 7.4, 4.69], [0.74, 4.62, 6.91], [7.77, 5.31, 10.52], [3.76, 9.07, 7.2], [10.06, 6.5, 8.26], [6.29, 7.84, 1.04], [5.61, 4.64, 5.69], [9.98, 4.21, 3.04], [0.91, 2.12, 7.6], [7.86, 9.83, 9.81], [8.75, 1.23, 3.19], [8.38, 6.72, 2.78], [4.19, 8.93, 9.72], [10.23, 7.2, 0.84], [9.08, 8.63, 7.11], [4.87, 0.19, 4.7], [6.01, 5.49, 2.46], [8.91, 4.27, 7.93], [3.41, 0.57, 8.75], [2.75, 1.36, 0.56], [7.57, 10.3, 5.71], [10.13, 2.75, 5.51], [7.82, 3.04, 1.39]], "Si": [[7.56, 2.2, 2.72], [4.28, 9.92, 8.43], [3.6, 1.72, 9.86], [9.04, 10.1, 6.32], [10.47, 8.07, 7.81], [0.85, 3.0, 6.31], [5.54, 10.55, 3.23], [9.65, 7.62, 2.3], [1.2, 0.87, 0.94], [5.9, 3.43, 6.75], [9.9, 5.26, 7.16]], "Zn": [[3.48, 7.22, 9.04], [5.32, 6.51, 6.43], [7.78, 8.94, 0.77], [0.72, 8.7, 4.91], [4.39, 1.9, 1.74], [0.05, 5.91, 10.18], [8.04, 4.92, 2.14], [0.46, 3.81, 1.53], [8.48, 10.06, 3.69], [4.16, 9.08, 5.38], [4.61, 8.66, 0.89], [9.61, 0.11, 9.38], [4.12, 4.58, 8.85], [6.38, 7.35, 3.1], [6.69, 0.88, 9.67], [3.24, 7.03, 3.75], [2.11, 6.18, 6.46], [6.18, 0.71, 6.35], [2.85, 6.0, 0.83], [7.25, 5.48, 8.69], [10.34, 2.23, 3.64], [2.52, 4.07, 3.61], [0.93, 2.81, 9.33], [7.14, 8.71, 8.4], [8.47, 3.87, 5.18], [5.48, 4.27, 3.77], [8.83, 2.29, 7.6], [0.05, 5.67, 4.09], [6.04, 5.93, 0.52], [3.75, 1.91, 5.04], [0.93, 8.47, 0.04], [2.54, 9.39, 2.54], [8.55, 3.52, 10.32]]}}, "density": {"method": "The volume that VASP's r²SCAN+rVV10 gave after the learned potential's quench.", "known_error": "It was 4% from the measured density (root mean square) in 45 oxide glasses and dense films.", "g_per_cm3": 4.55}, "thermal_conductivity": {"method": "Calculated by the harmonic theory of Allen and Feldman, in r²SCAN+rVV10 without spin, by our plane-wave PAW DFT code. That relaxed the cell's atoms again at its volume, to 0.003 eV/Å, and found its force constants by perturbation theory, at 500 eV and Γ. They were interpolated to 4×4×4 wavevectors, with the long-ranged forces of the Born charges. A mode's diffusivity sums its couplings to the others by the heat flux, and we gave that sum's delta function a Gaussian's standard deviation of 1.1 meV, which is four spacings of the lower half of the modes. The modes have Bose–Einstein statistics, and the structure is frozen at every temperature. Anharmonicity, the long free paths of sound waves, any electrons' heat and a film's interfaces are left out.", "known_error": "It usually reads low, and it failed its check on films. For about 55 bulk oxide glasses at room temperature, it gave a median 0.8 of the measured value, and 0.65 to 1.1 for eight in ten. About a quarter of those were measured as diffusivities, which we multiplied by our own heat capacities. For 19 oxide and nitride films the median was 0.8 too, but that range was 0.5 to 1.6, and it predicted the changes between one laboratory's films no better than assuming none. In–Zn and In–Ga–Zn oxides read 0.45 to 0.75, and no oxide of Hf or Zr could be checked. Other temperatures are nearly unchecked, and the cold values can be much lower still, as Si₃N₄'s was at 100 K.", "at_300_k_w_per_m_k": 0.681, "along_x_y_and_z_at_300_k_w_per_m_k": [0.606, 0.728, 0.708], "by_temperature_w_per_m_k": {"100 K": 0.422, "150 K": 0.532, "200 K": 0.601, "250 K": 0.648, "300 K": 0.681, "400 K": 0.723, "500 K": 0.748, "600 K": 0.763}}, "dielectric_response": {"method": "Perturbation theory in r²SCAN+rVV10 by our DFT code, on a shifted 2×2×2 mesh, with the ions' part from the harmonic modes at Γ. One soft mode can dominate that part in a cell.", "known_error": "These weren't themselves checked against measurements. In 356 oxide cells both constants were a median 2% above those of a method in VASP, whose static constant erred by about 25% against measured oxides. That one was 1.6 to 1.8 times too high for five of nine films with much La or Zr, and only 0.4 to 0.6 of the four highest measured constants, those of Nb₂O₅, SrTa₂O₆, LaLuO₃ and a bismuth borate.", "electronic_dielectric_constant": 3.34, "static_dielectric_constant": 10.6, "mean_born_charges_e": {"O": -1.87, "Si": 3.13, "Zn": 2.08}}, "notes_on_the_results": {"remarks": ["1 of the 6 melts showed Bragg peaks at first, and ended amorphous only when cooled again, faster."]}, "run_times": ["r²SCAN+rVV10 relaxation, perturbation theory with a field and Allen–Feldman sums in our DFT code (99 atoms): 493 s on 16 vCPUs (AMD EPYC)."]}